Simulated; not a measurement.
{"formula": "Ca2AuBi", "space_group": "P4/mmm", "property": "orbital make-up of the electronic states", "method": {"name": "r²SCAN+rVV10, with Löwdin's projections of the states", "program": "our DFT code", "known_error": "In our tests on 61 crystals, our DFT code and VASP agreed within 0.05 eV on a centre and 1 point on a share nine times in ten, but another choice of orbitals often changes a share by 10 to 60% of itself, and typically moves a centre by 0.1 eV, or by 0.3 for an early metal's d and 0.7 for a metal's p."}, "notes": ["Our DFT code projects the states on free atoms' orbitals, made orthogonal by Löwdin's method, and our own script averages over energy, so counts and shares are approximate.", "A shell's centre is the mean energy of the middle 80% of its filled states, over all its element's atoms, and its marks are the means around their 10% and 90% points. Its count includes its share of the bonds, so a formally empty shell has one too.", "Energies are from the Fermi level, and states are counted down to −12 eV, or −17 for Bi 6s and Bi 6p. A shell may have gaps between its marks, so its centre is a mean and needn't be a level. Weight in a distant band can pull a mark far out, and the centre too.", "Densities of states are of both spins, and are converged to about 5%, except beside narrow peaks and in dips. Those at the Fermi level are averaged over about 0.1 eV, so beside a steep edge they take in its tail.", "The rest of the states lies in shells that aren't named, such as most elements' outer s, or in no orbital, as between the atoms. Most metals' empty p shells aren't projected on, so their neighbours' counts and shares take in part of that weight.", "The empty d shell of Ca is projected on for the shares, and not for the counts.", "The d shell of Ca is wide enough to take in part of the neighbours' states, so its weight at the Fermi level can be too high.", "These states are calculated without spin–orbit coupling, which would split Au 5d and Bi 6p."], "values": {"filled_shells": {"Au 5d": {"electrons_per_atom": 9.8, "centre_eV": -4.63, "lower_mark_eV": -5.0, "upper_mark_eV": -4.1}, "Bi 6s": {"electrons_per_atom": 1.9, "centre_eV": -11.05, "lower_mark_eV": -11.8, "upper_mark_eV": -7.9}, "Bi 6p": {"electrons_per_atom": 4.3, "centre_eV": -2.52, "lower_mark_eV": -4.4, "upper_mark_eV": -0.8}}, "states_at_the_fermi_level_per_eV_per_atom": 0.37, "mean_states_per_eV_per_atom_in_ranges_from_the_fermi_level": {"−1.5 to 0 eV": 0.36, "−0.3 to 0 eV": 0.41, "0 to 0.3 eV": 0.38, "0 to 1.5 eV": 0.46}, "shares_at_the_fermi_level_percent": {"Ca 3d": 40, "Bi 6p": 29, "Au 5d": 2, "Bi 6s": 2, "the rest": 28}, "states_at_the_fermi_level_per_eV_per_atom_of_its_element": {"Ca 3d": 0.29, "Au 5d": 0.03, "Bi 6s": 0.024, "Bi 6p": 0.42}}, "structure": {"cell": {"a": 3.703, "c": 7.694}, "sites": [["Ca", "2g", 0, 0, 0.2262], ["Au", "1c", 0.5, 0.5, 0], ["Bi", "1d", 0.5, 0.5, 0.5]], "relaxed_in": "r²SCAN+rVV10", "starting_structure": "a calculated one from the Open Quantum Materials Database"}, "ground_state": {"method": "r²SCAN+rVV10", "program": "our DFT code", "energy_above_hull_meV_per_atom": 123, "magnetic_order": "none"}, "notes_on_the_results": {"notes": ["Within 1.5 eV of the Fermi level the density of states, per eV and atom and averaged over about 0.1 eV, is highest (0.62) at the upper end of that range. Within 1.5 eV of the Fermi level it is lowest (0.31) at −0.75 eV.", "The remaining notes are on the crystal's structure and ground state.", "Another structure of this formula, one from our own calculations in space group P2_1/m, lies 113 meV per atom below the crystal."]}, "run_times": {"this_property": ["Our DFT code, r²SCAN+rVV10 single point with density of states, 2 runs (4 atoms, 500 k-points, 2,916-point k-mesh for the density of states): 16 to 31 s each on 4 vCPUs.", "Of these, the runs added for the analysis of the shells (methods run: r²SCAN+rVV10) used 64 vCPU-seconds.", "Of these, the runs added for the analysis of the Fermi level (methods run: r²SCAN+rVV10) used 2.1 vCPU-minutes.", "A calculation may also rest on runs that weren't added for it."]}}